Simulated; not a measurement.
{"formula": "Hf4GaC2", "space_group": "Cmcm", "property": "electric field gradients and quadrupole couplings", "method": {"name": "r²SCAN", "program": "dft", "known_error": "In our tests on 74 crystals, 83 quadrupole couplings of various elements lay typically 10% from the measured ones, and within 25% four times in five, though small ones can be far off."}, "notes": ["The gradients are for atoms at rest. Vzz is the tensor's principal value of largest size. A coupling is the size of eQVzz/h, for the isotope's tabulated quadrupole moment Q (Stone, IAEA, INDC(NDS)-0833, 2021). A site's number counts its element's sites in the structure's order.", "Spin–orbit coupling is left out, which can move the gradients at and beside Hf. In our tests it moved some heavy elements' by next to nothing, and Bi's in Bi₂Se₃ by over half."], "caution": "Some of these results are doubtful; see the notes after them.", "values": {"sites": {"Hf1": {"Vzz_1e21_V_per_m2": 33.5, "asymmetry": 0.16, "isotope": "177Hf", "quadrupole_coupling_size_MHz": 2727, "highest_NQR_line_MHz": 583}, "Hf2": {"Vzz_1e21_V_per_m2": 24.5, "asymmetry": 0.57, "isotope": "177Hf", "quadrupole_coupling_size_MHz": 1994, "highest_NQR_line_MHz": 413}, "Hf3": {"Vzz_1e21_V_per_m2": -9.89, "asymmetry": 0.88, "isotope": "177Hf", "quadrupole_coupling_size_MHz": 806, "highest_NQR_line_MHz": 158}, "Ga": {"Vzz_1e21_V_per_m2": 3.65, "asymmetry": 0.02, "Vzz_axis": "along a", "isotope": "69Ga", "quadrupole_coupling_size_MHz": 15.1, "highest_NQR_line_MHz": 7.56}, "C": {"Vzz_1e21_V_per_m2": -0.36, "asymmetry": 0.75}}}, "structure": {"cell": {"a": 3.371, "b": 11.184, "c": 11.676}, "sites": [["Hf", "4a", 0, 0, 0], ["Hf", "4c", 0, 0.4223, 0.25], ["Hf", "8f", 0, 0.2616, 0.6074], ["Ga", "4c", 0, 0.1097, 0.25], ["C", "8f", 0, 0.3642, 0.0597]], "relaxed_in": "r²SCAN", "starting_structure": "a calculated one from the Alexandria database"}, "ground_state": {"method": "r²SCAN", "program": "dft", "energy_above_hull_meV_per_atom": 35, "magnetic_order": "none"}, "notes_on_the_results": {"notes": ["By Löwdin's projections, Ga's p orbital along the axis of Vzz holds 0.81 electrons, and the two across it 0.94 each on average. These counts move charge from anions to cations, so they compare only between sites with like neighbours, and to about 0.03 electron. In our tests an imbalance of under 0.2 electron followed the gradient poorly.", "At Hf1, Hf2, Hf3 and C, a coarser mesh of k-points may change the gradient by up to a quarter, or by 0.04 × 10²¹ V/m² where it is small.", "Where the asymmetry is near 1, Vzz's sign and axis say little."]}, "run_times": {"this_property": ["r²SCAN single point with electric field gradients, 2 runs (14 atoms): 16 s (450 k-points) and 28 s (882 k-points) on 16 vCPUs (AMD EPYC).", "r²SCAN single point (14 atoms, 450 k-points): 27 s on 16 vCPUs (AMD EPYC).", "Together these used 19 vCPU-minutes."]}}